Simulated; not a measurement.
{"formula": "Ni3Pd2AuSe8", "space_group": "R3m", "property": "orbital make-up of the electronic states", "method": {"name": "r²SCAN, with Löwdin's projections of the states", "program": "our DFT code", "known_error": "In our tests on 61 crystals, our DFT code and VASP agreed within 0.05 eV on a centre and 1 point on a share nine times in ten, but another choice of orbitals often changes a share by 10 to 60% of itself, and typically moves a centre by 0.1 eV, or by 0.3 for an early metal's d and 0.7 for a metal's p."}, "notes": ["Our DFT code projects the states on free atoms' orbitals, made orthogonal by Löwdin's method, and our own script averages over energy, so counts and shares are approximate.", "A shell's centre is the mean energy of the middle 80% of its filled states, over all its element's atoms, and its marks are the means around their 10% and 90% points. Its count includes its share of the bonds, so a formally empty shell has one too.", "Energies are from the Fermi level, and states are counted down to −12 eV, or −17 for Se 4p. A shell may have gaps between its marks, so its centre is a mean and needn't be a level. Weight in a distant band can pull a mark far out, and the centre too.", "Densities of states are of both spins, and are converged to about 5%, except beside narrow peaks and in dips. Those at the Fermi level are averaged over about 0.1 eV, so beside a steep edge they take in its tail.", "The rest of the states lies in shells that aren't named, such as most elements' outer s, or in no orbital, as between the atoms. Most metals' empty p shells aren't projected on, so their neighbours' counts and shares take in part of that weight.", "These states are calculated without spin–orbit coupling, which would split Au 5d and Se 4p.", "The remaining notes are on the crystal's structure and ground state.", "Without a U, r²SCAN can turn an insulating sulfide or selenide with moments into a metal, as r²SCAN did GaV₄S₈ in our tests, though most such metals had no gap in HSE06 either."], "caution": "The crystal's structure or ground state is in some doubt; see the notes after the results.", "structure": {"cell": {"a": 7.225, "c": 18.318}, "sites": [["Ni", "9b", 0.1652, 0.8348, 0], ["Pd", "3a", 0, 0, 0.166], ["Pd", "3a", 0, 0, 0.7955], ["Au", "3a", 0, 0, 0.5345], ["Se", "3a", 0, 0, 0.3988], ["Se", "3a", 0, 0, 0.9311], ["Se", "9b", 0.1494, 0.8506, 0.2585], ["Se", "9b", 0.1813, 0.8187, 0.7421]], "relaxed_in": "r²SCAN", "starting_structure": "a calculated one from the Alexandria database"}, "values": {"filled_shells": {"Ni 3d": {"electrons_per_atom": 8.6, "centre_eV": -2.74, "lower_mark_eV": -4.6, "upper_mark_eV": -1.5}, "Pd 4d": {"electrons_per_atom": 8.9, "centre_eV": -3.45, "lower_mark_eV": -5.6, "upper_mark_eV": -1.5}, "Au 5d": {"electrons_per_atom": 9.5, "centre_eV": -4.46, "lower_mark_eV": -6.0, "upper_mark_eV": -2.3}, "Se 4p": {"electrons_per_atom": 4.4, "centre_eV": -3.98, "lower_mark_eV": -6.3, "upper_mark_eV": -1.1}}, "states_at_the_fermi_level_per_eV_per_atom": 0.43, "mean_states_per_eV_per_atom_in_ranges_from_the_fermi_level": {"−1.5 to 0 eV": 0.45, "−0.3 to 0 eV": 0.39, "0 to 0.3 eV": 0.61, "0 to 1.5 eV": 0.67}, "shares_at_the_fermi_level_percent": {"Se 4p": 58, "Ni 3d": 21, "Pd 4d": 11, "Au 5d": 4, "the rest": 7}, "states_at_the_fermi_level_per_eV_per_atom_of_its_element": {"Ni 3d": 0.43, "Pd 4d": 0.32, "Au 5d": 0.22, "Se 4p": 0.44}}, "ground_state": {"method": "r²SCAN", "program": "our DFT code", "energy_above_hull_meV_per_atom": 34, "magnetic_order": "ferromagnetic", "kind_of_order_is_decided_in_this_method": false}, "notes_on_the_results": {"notes": ["Within 1.5 eV of the Fermi level the density of states, per eV and atom and averaged over about 0.1 eV, is highest (0.84) at +0.75 eV. Within 1.5 eV of the Fermi level it is lowest (0.38) at −0.10 eV.", "The remaining notes are on the crystal's structure and ground state.", "The magnetic order is undecided, since the lowest states are too close to rank with confidence. DFT often gives a metal weak moments that the real one lacks, so this one's may not be real."]}, "run_times": {"this_property": ["Our DFT code, r²SCAN single point with density of states (14 atoms, 6×6×6 k-mesh, 11×11×11 k-mesh for the density of states, spin-polarised): 5.8 min on 16 vCPUs (Intel Xeon)."]}}